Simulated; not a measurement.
{"formula": "BiInSe2", "space_group": "R3m", "property": "surface energy and band edges", "of": {"face": "(0 1 -1 11)", "terminations": ["In, with half a plane of Se at 0.98 Å and In at 1.83 Å beneath it as cut", "half a plane of Se, with Bi at 0.78 Å and 2 Se at 1.79 Å beneath it as cut"]}, "method": {"name": "r²SCAN+rVV10 on a slab", "program": "dft"}, "notes": ["The cut isn't flat, but goes round some atoms.", "The cut breaks 14.1 In–Se (3.03 to 3.47 Å) and 3.1 Bi–Se (2.89 to 3.03 Å) bonds per nm², for the two new faces together.", "The slab's two sides differ, so its energy and stress are their means, and any pair of numbers is in the order of the terminations.", "The slab is bare and stoichiometric. A learned potential (PET-OMat) chose its cut.", "The values leave out spin–orbit coupling.", "The remaining notes are on the crystal's structure and ground state.", "The ground state's two gaps alone don't show whether spin–orbit coupling has inverted the bands.", "Without spin–orbit coupling, the gap in r²SCAN+rVV10 of a compound of Pb, Bi or Po can be far wider than the real one, as it is in PbTe and Bi₂Te₃.", "With spin–orbit coupling a gap in r²SCAN+rVV10 is usually too narrow, unless the bands are inverted, so it needn't be nearer the real one than the gap without."], "caution": "Some of these results are doubtful; see the notes after them.", "structure": {"cell": {"a": 4.157, "c": 23.44}, "sites": [["Bi", "3a", 0, 0, 0], ["In", "3a", 0, 0, 0.1759], ["Se", "3a", 0, 0, 0.4023], ["Se", "3a", 0, 0, 0.5879]], "relaxed_in": "r²SCAN+rVV10", "starting_structure": "a calculated one from the Alexandria database", "slab": {"atoms": 40, "thickness_A": 18.3, "surface_cell": {"a": 4.16, "b": 15.48, "gamma": 82.3}}}, "values": {"mean_surface_energy_J_per_m2": null, "ionisation_energy_eV": null, "electron_affinity_eV": null}, "ground_state": {"method": "r²SCAN+rVV10", "program": "dft", "energy_above_hull_meV_per_atom": 115, "magnetic_order": "none"}, "notes_on_the_results": {"notes": ["As cut, the slab has an electric field inside, from a polar cut or from charge that passes between its sides, and it wasn't relaxed. Another termination of this face needn't have one. Such a field tilts a slab's levels, and makes its energy depend on its thickness. So its figures are unreliable, and none is given as a value.", "The remaining notes are on the crystal's structure and ground state.", "Another structure of this formula, one built by analogy with a form of TlBiSe₂, in space group R-3m, lies 26 meV per atom below the crystal."], "on_the_method": {"known_error": "None applies, since it gives no value."}}, "run_times": {"this_property": ["The learned potential PET-OMat, first guess at the structure, which DFT may not use (4 atoms): 7 s on 4 vCPUs (AMD EPYC).", "The learned potential PET-OMat, screening and relaxations of candidate slabs, 5 runs (at most 128 atoms): from 32 s (1 face) to 1.8 min (13 faces) on 16 vCPUs, summing to 4.7 min.", "r²SCAN+rVV10 single point, 26 runs: from 26 s (12 atoms, 169 k-points, cell with vacuum) to 8.1 min (64 atoms, 39 k-points, cell with vacuum) on 16 vCPUs, summing to 54 min.", "r²SCAN+rVV10 single point, 14 runs: from 6 s (4 atoms, 245 k-points) to 2.3 min (4 atoms, 1,729 k-points) on 4 vCPUs, summing to 7.8 min.", "r²SCAN+rVV10 relaxation in a fixed cell, 2 runs (12 k-points, cell with vacuum, 6 steps): 66 s (40 atoms) and 85 s (56 atoms) on 16 vCPUs (AMD EPYC).", "r²SCAN+rVV10 single point with band energies (56 atoms, 14 k-points, bands at 21 k-points, cell with vacuum): 5.6 min on 16 vCPUs (Intel Xeon).", "r²SCAN+rVV10 single point with band energies (4 atoms, 196 k-points, bands at 1 k-point): 4 s on 4 vCPUs (AMD EPYC).", "HSE06 single point with band energies (4 atoms, 196 k-points, bands at 7 k-points): 24 s on 16 vCPUs (AMD EPYC).", "HSE06 single point (40 atoms, 4 k-points, cell with vacuum): 4.5 min on 16 vCPUs (Intel Xeon).", "Together these used 20 vCPU-hours.", "These runs were for 10 cuts of its faces together."]}}